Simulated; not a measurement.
{"formula": "BaYAgSe3", "space_group": "Cmcm", "property": "point defect", "of": {"defect": "Zr on Y's site"}, "method": {"name": "HSE06 supercell at one k-point, with the atoms held where r²SCAN+rVV10 left them after a search in PBEsol, and corrected for its size", "program": "VASP 6.6.1, with our DFT code for the band gap and the permittivities, and pydefect 0.10.1 for the correction", "known_error": "Twenty donors' levels were 0.13 eV from measured ones on average, but the eight deeper than 0.1 eV were 0.3 off and the worst 1.2."}, "notes": ["Charges from +1 to −1 were calculated, in a supercell of 48 atoms whose images lie 9.5 Å apart. There, at one mean-value k-point, away from Γ, VASP relaxed nine defect structures with PBEsol, and then, with r²SCAN+rVV10, the best at each charge that the defect held. A relaxation stops, often at its first step in the second functional, once it is predicted to gain under 4 meV more in the first or 8 meV in the second, and that gain is counted. One that runs out of steps may have up to 50 meV left. The size correction (after Kumagai and Oba) uses a static permittivity of 12.8 to 16.5 by axis.", "Where Zr has a partly filled d or f shell, its levels are less sure, since its structures and spins are r²SCAN's, and a hybrid too can misplace such a shell.", "Only the nearest neighbours are listed, so longer bonds may be left out.", "The remaining notes are on the crystal's structure and ground state.", "r²SCAN+rVV10 puts Cu's and Ag's filled d levels too high, so such a compound's gap is typically 0.6 to 1.1 eV too narrow, and can close."], "structure": {"cell": {"a": 4.253, "b": 14.098, "c": 10.678}, "sites": [["Ag", "4c", 0, 0.4682, 0.25], ["Ba", "4c", 0, 0.7503, 0.25], ["Y", "4a", 0, 0, 0], ["Se", "4c", 0, 0.0787, 0.25], ["Se", "8f", 0, 0.3629, 0.0494]], "relaxed_in": "r²SCAN+rVV10", "starting_structure": "a measured one from the Crystallography Open Database"}, "values": {"host_band_gap_eV": 2.07, "stable_charges": [1, 0], "further_charges_may_be_stable": true, "transition_levels": [{"charges": "+1/0", "above_valence_band_eV": 1.53, "below_conduction_band_eV": 0.55}]}, "ground_state": {"method": "r²SCAN+rVV10", "program": "our DFT code", "energy_above_hull_meV_per_atom": 0, "magnetic_order": "none"}, "notes_on_the_results": {"notes": ["VASP then ran HSE06 on four of the defect's structures and on the perfect cell, with the atoms held. Those are the states that were stable in r²SCAN or might become so, and the hybrid hasn't tested any other charge. The valence-band top is the perfect cell's highest level, moved by r²SCAN's step from its k-point to the true top, and the gap of 2.1 eV is HSE06's by our DFT code.", "As the Fermi level rises through the gap, the defect's charge goes from +1 to 0. (+1/0) lies 1.53 eV above the valence-band top and 0.55 eV below the conduction-band bottom. No negative state was found to be stable in the gap (but no starting structure put a second electron into the first one's distortion).", "Counting from the valence-band top, the study from r²SCAN+rVV10's energies, in the same gap, has (+1/0) at 1.42 eV. That study's energy at a charge of 0 isn't plain r²SCAN's, whose self-interaction tends to spread a carrier. The trapped electron's energy is taken from its orbital, as calculated in the same structure without that carrier.", "At a charge of +1, it has 6 Se at 2.77 Å and 4 Ag at 3.44 Å, where Y had 6 Se at 2.89 to 2.92 Å and 4 Ag at 3.44 Å. At a charge of 0, with one unpaired electron and 88% of the atoms' spin on one Zr, it has 6 Se at 2.79 to 2.86 Å and 4 Ag at 3.44 Å, where Y had 6 Se at 2.89 to 2.92 Å and 4 Ag at 3.44 Å.", "With self-interaction taken out, the study in r²SCAN traps an electron 0.66 eV from the conduction-band bottom, at a charge of 0. Methods can differ by half an eV or more on such a carrier, even on one structure."]}, "run_times": {"this_property": ["Our DFT code, r²SCAN single point, 2 runs (12 atoms): 15 s (48 k-points) and 25 s (144 k-points) on 4 vCPUs (AMD EPYC).", "Our DFT code, r²SCAN single point with band energies (12 atoms, 48 k-points, bands at 52 k-points): 10 s on 16 vCPUs (AMD EPYC).", "Our DFT code, r²SCAN single point with band energies, 2 runs (12 atoms): 11 s (48 k-points, bands at 8 k-points) and 13 s (81 k-points, bands at 4 k-points) on 4 vCPUs (AMD EPYC).", "Our DFT code, HSE06 single point (12 atoms, 48 k-points): 1.8 min on 16 vCPUs (AMD EPYC).", "Our DFT code, r²SCAN DFPT Γ-point phonons, permittivity and Born charges with their ground state (12 atoms, 81 k-points, further k-points of its own for the field's response): 76 s on 16 vCPUs (AMD EPYC).", "pydefect, finite-size charge corrections, 17 runs: 2 to 3 s each on 4 vCPUs, summing to 38 s.", "Its runs, timed or not, include those on the perfect crystal, and the semilocal search for the defect's structures."]}}